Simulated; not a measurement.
{"series": "Hyperfine couplings: oxygen vacancies in amorphous In–Ga oxides", "what_changes": "Ga's share of the cations, and the rate of cooling where the members' names differ in it", "about": "These values are gathered from the members' own records, and the series may have further members that aren't given here. A pair of members is compared in the methods that have both. The methods disagree on it if two put it in opposite orders, each by more than any stated margin, and it's otherwise too close to tell if one is within that margin. Signs are counted likewise. A percentage is null where the mean size is within the margin. Agreement between methods doesn't show that they're right.", "quantities": [{"quantity": "the mean over a film of the standard deviation of the whole ESR pattern at charge +1, in mT", "methods_and_checks": ["Plane-wave PAW DFT in VASP 6.6.1, with the potentials In_d, Ga_d_GW, Zn, O and H, at 450 eV, in a periodic amorphous cell of about 72 metal atoms, made self-consistent at the one k-point (¼, ¼, ¼). Each run begins with a rough one in PBEsol, which in a charged cell gives a BRMIX warning, as it starts from neutral atoms. Every run is a single point at a structure that r²SCAN relaxed in our DFT code, in a cell that a learned potential had quenched. A defect's structure is a minimum from a search about one site. It needn't be the lowest there, nor its charge the stable one. The cell has one defect for about 100 O, and a uniform background cancels any charge. Its O are matched to the perfect film's by the least movement, which also names any vacant site, and a distance from the defect is from the nearest of that site and its H. r²SCAN and LAK are meta-GGAs, and HSE06 is a screened hybrid. A hyperfine coupling, as ESR or ENDOR sees it, is between the cell's one unpaired electron and a nucleus, with the atoms at rest, scalar relativity and no spin–orbit coupling. It has an isotropic (Fermi contact) part and a dipolar one, and its principal values include both. The core's polarisation is included for O, and left out for the metals. The nuclear g-factors are 5.586 for ¹H, −0.758 for ¹⁷O, 1.231 for ¹¹⁵In, 1.344 for ⁶⁹Ga and 0.350 for ⁶⁷Zn, from PySCF's table. An atom's spin is that within its own sphere, so the atoms' spins add up to less than one, and H's small sphere holds only about 37% of a neutral H atom's. The spread is the share of the atoms over which the spin lies, by the participation ratio of their spins' sizes. The pattern's standard deviation is that in field of all the ESR lines together, resolved splittings included, from the couplings of all the cell's In, Ga and H, taken as those isotopes, over all directions, at a g of 2 and in a much greater field. It isn't one line's width, and where one nucleus gives most of it, ESR may see separate lines. In, Ga and Zn count as bonded to O within 2.65, 2.35 and 2.5 Å, and to H within 2.45, 2.2 and 2.25, and H to O within 1.3. Such a form is almost never the stable one, and many sites have none. Of about 2,100, 99% lay over the mean of the two neighbouring charges in HSE06, and a neutral H atom by 1.7 to 3.2 eV. In eight small radicals in r²SCAN, each element's largest principal values were on average within 3% of those of PySCF with all electrons. In another, whose spin lies in a p orbital of O, r²SCAN's isotropic part there was 50% too large, and HSE06's 4%. At a Zn with spin in its d shell, the core's term that is left out can exceed the isotropic coupling. In six defects' cells in r²SCAN, four k-points moved the largest isotropic coupling by at most 3%, though in three the gap closed, so a larger cell, which wasn't tried, might not hold the electron so. LAK's and HSE06's values are at r²SCAN's structure, and would differ at their own. No second code has repeated a film. Against the largest principal values at ten nuclei, of interstitial Zn in ZnSe, H in CaF₂, muonium in MgO and the radicals ZnH, GaO and InO, HSE06's median miss was 5%, with eight within 30%, which passes our bars of 15% and three quarters. r²SCAN's was 5%, and LAK's 6%. But the only Ga and In among them, in GaO and InO, were 46 and 68% too small in HSE06, 30 and 44% in r²SCAN, and 10 and 12% in LAK. We found no measured coupling of a vacancy, or in a film. Sites with no such form, which can be most of them, give no value. Two sites that lead to one form count once, and a quantity is over those that have it in all its methods. The methods share their atoms, so they can agree on a difference that is only the sample's scatter."], "members": [{"member": "In:Ga:Zn = 1:0:0, cooled at 30 K/ps", "note": "Over 6 values, with a standard error of about 28.2. In 5, the form is shallow in r²SCAN, and may ionise in a larger cell.", "r²SCAN": 270.8, "LAK": 275.5, "HSE06": 292.5}, {"member": "In:Ga:Zn = 3:1:0, cooled at 10 K/ps", "note": "Over 16 values, with a standard error of about 33.5. In 10, the form is shallow in r²SCAN, and may ionise in a larger cell. In 2, the form lies over another that a wider search found at its site.", "r²SCAN": 151.9, "LAK": 150.9, "HSE06": 162.5}, {"member": "In:Ga:Zn = 2:1:0, cooled at 10 K/ps", "note": "Over 17 values, with a standard error of about 26.6. In 12, the form is shallow in r²SCAN, and may ionise in a larger cell. In 1, the form relaxes to another structure in HSE06, and ionises. In 2, the form lies over another that a wider search found at its site. In 2, the form relaxes to another structure in HSE06.", "r²SCAN": 200.2, "LAK": 199.3, "HSE06": 212.7}, {"member": "In:Ga:Zn = 1:1:0, cooled at 10 K/ps", "note": "Over 27 values, with a standard error of about 38.6. In 8, the form lies over another that a wider search found at its site. In 7, the form is shallow in r²SCAN, and may ionise in a larger cell. In 1, the form relaxes to another structure in HSE06.", "r²SCAN": 220.6, "LAK": 220.5, "HSE06": 231.3}, {"member": "In:Ga:Zn = 1:2:0, cooled at 10 K/ps", "note": "Over 28 values, with a standard error of about 27.8. In 3, the form lies over another that a wider search found at its site. In 7, the form is shallow in r²SCAN, and may ionise in a larger cell.", "r²SCAN": 174.6, "LAK": 172.5, "HSE06": 182.5}, {"member": "In:Ga:Zn = 1:5:0, cooled at 10 K/ps", "note": "Over 27 values, with a standard error of about 27.4. In 2, the form lies over another that a wider search found at its site. In 1, the form relaxes to another structure in HSE06. In 3, the form is shallow in r²SCAN, and may ionise in a larger cell.", "r²SCAN": 147.1, "LAK": 146.4, "HSE06": 153.1}, {"member": "In:Ga:Zn = 0:1:0, cooled at 10 K/ps", "note": "Over 36 values, with a standard error of about 6.7. In 7, the form lies over another that a wider search found at its site. In 1, the form is shallow in r²SCAN, and may ionise in a larger cell. In 2, the form relaxes to another structure in HSE06.", "r²SCAN": 108.9, "LAK": 111.6, "HSE06": 110.8}], "agreement": {"margin": 54.5, "all methods": {"on_each_member's_sign": {"agree": 7, "disagree": 0}, "on_each_pair's_order": {"agree": 10, "disagree": 0, "too_close_to_tell": 11}}, "LAK against r²SCAN": {"on_each_member's_sign": {"agree": 7, "disagree": 0}, "on_each_pair's_order": {"agree": 10, "disagree": 0, "too_close_to_tell": 11}, "mean_difference": 0.371, "mean_absolute_difference_as_percent_of_the_mean_size": 1.0, "mean_absolute_difference_in_changes_between_members_as_percent_of_their_mean_size": 4.2}, "HSE06 against r²SCAN": {"on_each_member's_sign": {"agree": 7, "disagree": 0}, "on_each_pair's_order": {"agree": 10, "disagree": 0, "too_close_to_tell": 11}, "mean_difference": 10.2, "mean_absolute_difference_as_percent_of_the_mean_size": 5.6, "mean_absolute_difference_in_changes_between_members_as_percent_of_their_mean_size": 11.0}}}, {"quantity": "the mean over a film of ¹¹⁵In's isotropic coupling at the metal with the most spin at charge +1, in MHz", "methods_and_checks": ["Plane-wave PAW DFT in VASP 6.6.1, with the potentials In_d, Ga_d_GW, Zn, O and H, at 450 eV, in a periodic amorphous cell of about 72 metal atoms, made self-consistent at the one k-point (¼, ¼, ¼). Each run begins with a rough one in PBEsol, which in a charged cell gives a BRMIX warning, as it starts from neutral atoms. Every run is a single point at a structure that r²SCAN relaxed in our DFT code, in a cell that a learned potential had quenched. A defect's structure is a minimum from a search about one site. It needn't be the lowest there, nor its charge the stable one. The cell has one defect for about 100 O, and a uniform background cancels any charge. Its O are matched to the perfect film's by the least movement, which also names any vacant site, and a distance from the defect is from the nearest of that site and its H. r²SCAN and LAK are meta-GGAs, and HSE06 is a screened hybrid. A hyperfine coupling, as ESR or ENDOR sees it, is between the cell's one unpaired electron and a nucleus, with the atoms at rest, scalar relativity and no spin–orbit coupling. It has an isotropic (Fermi contact) part and a dipolar one, and its principal values include both. The core's polarisation is included for O, and left out for the metals. The nuclear g-factors are 5.586 for ¹H, −0.758 for ¹⁷O, 1.231 for ¹¹⁵In, 1.344 for ⁶⁹Ga and 0.350 for ⁶⁷Zn, from PySCF's table. An atom's spin is that within its own sphere, so the atoms' spins add up to less than one, and H's small sphere holds only about 37% of a neutral H atom's. The spread is the share of the atoms over which the spin lies, by the participation ratio of their spins' sizes. The pattern's standard deviation is that in field of all the ESR lines together, resolved splittings included, from the couplings of all the cell's In, Ga and H, taken as those isotopes, over all directions, at a g of 2 and in a much greater field. It isn't one line's width, and where one nucleus gives most of it, ESR may see separate lines. In, Ga and Zn count as bonded to O within 2.65, 2.35 and 2.5 Å, and to H within 2.45, 2.2 and 2.25, and H to O within 1.3. Such a form is almost never the stable one, and many sites have none. Of about 2,100, 99% lay over the mean of the two neighbouring charges in HSE06, and a neutral H atom by 1.7 to 3.2 eV. In eight small radicals in r²SCAN, each element's largest principal values were on average within 3% of those of PySCF with all electrons. In another, whose spin lies in a p orbital of O, r²SCAN's isotropic part there was 50% too large, and HSE06's 4%. At a Zn with spin in its d shell, the core's term that is left out can exceed the isotropic coupling. In six defects' cells in r²SCAN, four k-points moved the largest isotropic coupling by at most 3%, though in three the gap closed, so a larger cell, which wasn't tried, might not hold the electron so. LAK's and HSE06's values are at r²SCAN's structure, and would differ at their own. No second code has repeated a film. Against the largest principal values at ten nuclei, of interstitial Zn in ZnSe, H in CaF₂, muonium in MgO and the radicals ZnH, GaO and InO, HSE06's median miss was 5%, with eight within 30%, which passes our bars of 15% and three quarters. r²SCAN's was 5%, and LAK's 6%. But the only Ga and In among them, in GaO and InO, were 46 and 68% too small in HSE06, 30 and 44% in r²SCAN, and 10 and 12% in LAK. We found no measured coupling of a vacancy, or in a film. Sites with no such form, which can be most of them, give no value. Two sites that lead to one form count once, and a quantity is over those that have it in all its methods. The methods share their atoms, so they can agree on a difference that is only the sample's scatter."], "members": [{"member": "In:Ga:Zn = 1:0:0, cooled at 30 K/ps", "note": "Over 6 values, with a standard error of about 320. In 5, the form is shallow in r²SCAN, and may ionise in a larger cell.", "r²SCAN": 2450.0, "LAK": 2523.0, "HSE06": 2656.0}, {"member": "In:Ga:Zn = 3:1:0, cooled at 10 K/ps", "note": "Over 6 values, with a standard error of about 686. In 6, the form is shallow in r²SCAN, and may ionise in a larger cell.", "r²SCAN": 2433.0, "LAK": 2463.0, "HSE06": 2655.0}, {"member": "In:Ga:Zn = 2:1:0, cooled at 10 K/ps", "note": "Over 10 values, with a standard error of about 294. In 6, the form is shallow in r²SCAN, and may ionise in a larger cell. In 2, the form relaxes to another structure in HSE06. In 1, the form lies over another that a wider search found at its site.", "r²SCAN": 2413.0, "LAK": 2454.0, "HSE06": 2596.0}, {"member": "In:Ga:Zn = 1:1:0, cooled at 10 K/ps", "note": "Over 12 values, with a standard error of about 601. In 3, the form lies over another that a wider search found at its site. In 1, the form is shallow in r²SCAN, and may ionise in a larger cell.", "r²SCAN": 3575.0, "LAK": 3603.0, "HSE06": 3772.0}, {"member": "In:Ga:Zn = 1:2:0, cooled at 10 K/ps", "note": "Over 7 values, with a standard error of about 629. In 3, the form lies over another that a wider search found at its site. In 2, the form is shallow in r²SCAN, and may ionise in a larger cell.", "r²SCAN": 3570.0, "LAK": 3562.0, "HSE06": 3773.0}, {"member": "In:Ga:Zn = 1:5:0, cooled at 10 K/ps", "note": "Over 5 values, with a standard error of about 839. In 1, the form is shallow in r²SCAN, and may ionise in a larger cell.", "r²SCAN": 3690.0, "LAK": 3629.0, "HSE06": 3934.0}], "agreement": {"margin": 1186.0, "all methods": {"on_each_member's_sign": {"agree": 6, "disagree": 0}, "on_each_pair's_order": {"agree": 0, "disagree": 0, "too_close_to_tell": 15}}, "LAK against r²SCAN": {"on_each_member's_sign": {"agree": 6, "disagree": 0}, "on_each_pair's_order": {"agree": 0, "disagree": 0, "too_close_to_tell": 15}, "mean_difference": 17.2, "mean_absolute_difference_as_percent_of_the_mean_size": 1.3, "mean_absolute_difference_in_changes_between_members_as_percent_of_their_mean_size": null}, "HSE06 against r²SCAN": {"on_each_member's_sign": {"agree": 6, "disagree": 0}, "on_each_pair's_order": {"agree": 3, "disagree": 0, "too_close_to_tell": 12}, "mean_difference": 209.0, "mean_absolute_difference_as_percent_of_the_mean_size": 6.9, "mean_absolute_difference_in_changes_between_members_as_percent_of_their_mean_size": null}}}, {"quantity": "the mean over a film of ⁶⁹Ga's isotropic coupling at the metal with the most spin at charge +1, in MHz", "methods_and_checks": ["Plane-wave PAW DFT in VASP 6.6.1, with the potentials In_d, Ga_d_GW, Zn, O and H, at 450 eV, in a periodic amorphous cell of about 72 metal atoms, made self-consistent at the one k-point (¼, ¼, ¼). Each run begins with a rough one in PBEsol, which in a charged cell gives a BRMIX warning, as it starts from neutral atoms. Every run is a single point at a structure that r²SCAN relaxed in our DFT code, in a cell that a learned potential had quenched. A defect's structure is a minimum from a search about one site. It needn't be the lowest there, nor its charge the stable one. The cell has one defect for about 100 O, and a uniform background cancels any charge. Its O are matched to the perfect film's by the least movement, which also names any vacant site, and a distance from the defect is from the nearest of that site and its H. r²SCAN and LAK are meta-GGAs, and HSE06 is a screened hybrid. A hyperfine coupling, as ESR or ENDOR sees it, is between the cell's one unpaired electron and a nucleus, with the atoms at rest, scalar relativity and no spin–orbit coupling. It has an isotropic (Fermi contact) part and a dipolar one, and its principal values include both. The core's polarisation is included for O, and left out for the metals. The nuclear g-factors are 5.586 for ¹H, −0.758 for ¹⁷O, 1.231 for ¹¹⁵In, 1.344 for ⁶⁹Ga and 0.350 for ⁶⁷Zn, from PySCF's table. An atom's spin is that within its own sphere, so the atoms' spins add up to less than one, and H's small sphere holds only about 37% of a neutral H atom's. The spread is the share of the atoms over which the spin lies, by the participation ratio of their spins' sizes. The pattern's standard deviation is that in field of all the ESR lines together, resolved splittings included, from the couplings of all the cell's In, Ga and H, taken as those isotopes, over all directions, at a g of 2 and in a much greater field. It isn't one line's width, and where one nucleus gives most of it, ESR may see separate lines. In, Ga and Zn count as bonded to O within 2.65, 2.35 and 2.5 Å, and to H within 2.45, 2.2 and 2.25, and H to O within 1.3. Such a form is almost never the stable one, and many sites have none. Of about 2,100, 99% lay over the mean of the two neighbouring charges in HSE06, and a neutral H atom by 1.7 to 3.2 eV. In eight small radicals in r²SCAN, each element's largest principal values were on average within 3% of those of PySCF with all electrons. In another, whose spin lies in a p orbital of O, r²SCAN's isotropic part there was 50% too large, and HSE06's 4%. At a Zn with spin in its d shell, the core's term that is left out can exceed the isotropic coupling. In six defects' cells in r²SCAN, four k-points moved the largest isotropic coupling by at most 3%, though in three the gap closed, so a larger cell, which wasn't tried, might not hold the electron so. LAK's and HSE06's values are at r²SCAN's structure, and would differ at their own. No second code has repeated a film. Against the largest principal values at ten nuclei, of interstitial Zn in ZnSe, H in CaF₂, muonium in MgO and the radicals ZnH, GaO and InO, HSE06's median miss was 5%, with eight within 30%, which passes our bars of 15% and three quarters. r²SCAN's was 5%, and LAK's 6%. But the only Ga and In among them, in GaO and InO, were 46 and 68% too small in HSE06, 30 and 44% in r²SCAN, and 10 and 12% in LAK. We found no measured coupling of a vacancy, or in a film. Sites with no such form, which can be most of them, give no value. Two sites that lead to one form count once, and a quantity is over those that have it in all its methods. The methods share their atoms, so they can agree on a difference that is only the sample's scatter."], "members": [{"member": "In:Ga:Zn = 3:1:0, cooled at 10 K/ps", "note": "Over 10 values, with a standard error of about 139. In 4, the form is shallow in r²SCAN, and may ionise in a larger cell. In 2, the form lies over another that a wider search found at its site.", "r²SCAN": 1576.0, "LAK": 1669.0, "HSE06": 1609.0}, {"member": "In:Ga:Zn = 2:1:0, cooled at 10 K/ps", "note": "Over 7 values, with a standard error of about 200. In 6, the form is shallow in r²SCAN, and may ionise in a larger cell. In 1, the form relaxes to another structure in HSE06, and ionises. In 1, the form lies over another that a wider search found at its site.", "r²SCAN": 1698.0, "LAK": 1786.0, "HSE06": 1727.0}, {"member": "In:Ga:Zn = 1:1:0, cooled at 10 K/ps", "note": "Over 15 values, with a standard error of about 202. In 6, the form is shallow in r²SCAN, and may ionise in a larger cell. In 5, the form lies over another that a wider search found at its site. In 1, the form relaxes to another structure in HSE06.", "r²SCAN": 1703.0, "LAK": 1774.0, "HSE06": 1758.0}, {"member": "In:Ga:Zn = 1:2:0, cooled at 10 K/ps", "note": "Over 21 values, with a standard error of about 180. In 5, the form is shallow in r²SCAN, and may ionise in a larger cell.", "r²SCAN": 1796.0, "LAK": 1866.0, "HSE06": 1831.0}, {"member": "In:Ga:Zn = 1:5:0, cooled at 10 K/ps", "note": "Over 22 values, with a standard error of about 179. In 2, the form lies over another that a wider search found at its site. In 1, the form relaxes to another structure in HSE06. In 2, the form is shallow in r²SCAN, and may ionise in a larger cell.", "r²SCAN": 2049.0, "LAK": 2108.0, "HSE06": 2093.0}, {"member": "In:Ga:Zn = 0:1:0, cooled at 10 K/ps", "note": "Over 36 values, with a standard error of about 179. In 7, the form lies over another that a wider search found at its site. In 1, the form is shallow in r²SCAN, and may ionise in a larger cell. In 2, the form relaxes to another structure in HSE06.", "r²SCAN": 2653.0, "LAK": 2725.0, "HSE06": 2703.0}], "agreement": {"margin": 286.0, "all methods": {"on_each_member's_sign": {"agree": 6, "disagree": 0}, "on_each_pair's_order": {"agree": 8, "disagree": 0, "too_close_to_tell": 7}}, "LAK against r²SCAN": {"on_each_member's_sign": {"agree": 6, "disagree": 0}, "on_each_pair's_order": {"agree": 8, "disagree": 0, "too_close_to_tell": 7}, "mean_difference": 75.5, "mean_absolute_difference_as_percent_of_the_mean_size": 3.9, "mean_absolute_difference_in_changes_between_members_as_percent_of_their_mean_size": 3.4}, "HSE06 against r²SCAN": {"on_each_member's_sign": {"agree": 6, "disagree": 0}, "on_each_pair's_order": {"agree": 8, "disagree": 0, "too_close_to_tell": 7}, "mean_difference": 41.0, "mean_absolute_difference_as_percent_of_the_mean_size": 2.1, "mean_absolute_difference_in_changes_between_members_as_percent_of_their_mean_size": 2.9}}}]}